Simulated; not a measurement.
{"formula": "Au3InGe", "space_group": "P2_1/m", "property": "plasma frequency and Fermi velocity", "method": {"name": "r²SCAN", "program": "The DFT code and BoltzTraP2 26.3.1", "known_error": "In our tests on 28 metals, its plasma frequencies missed the measured ones by 13% in the median and were mostly too high, most of all in the magnets Fe and FeSn, at 1.7 and 2.6 times the measured."}, "notes": ["BoltzTraP2 interpolated the bands from 2100 irreducible k-points. The sums over the Fermi surface are at 300 K, without spin–orbit coupling. The plasma frequency is Drude's, unscreened. All electrons are taken to have one mean free path λ, which isn't calculated. Correlations that make electrons heavier are left out."], "values": {"plasma_frequency_eV": 5.41, "rms_fermi_velocity_1e5_m_per_s": 8.19, "resistivity_times_mean_free_path_1e-16_ohm_m2": 14.4, "lowest_plasma_frequency_eV": 4.98, "highest_plasma_frequency_eV": 5.73, "resistivity_times_mean_free_path_along_best_axis_1e-16_ohm_m2": 13.1, "resistivity_times_mean_free_path_along_worst_axis_1e-16_ohm_m2": 16.7}, "structure": {"cell": {"a": 5.047, "b": 7.094, "c": 5.742, "beta": 98.36}, "sites": [["Au", "2e", 0.0275, 0.25, 0.0488], ["Au", "4f", 0.3403, 0.551, 0.2906], ["In", "2e", 0.1365, 0.25, 0.5701], ["Ge", "2e", 0.5464, 0.25, 0.1324]], "relaxed_in": "r²SCAN", "starting_structure": "a calculated one from the Alexandria database"}, "ground_state": {"method": "r²SCAN", "program": "dft", "energy_above_hull_meV_per_atom": 97, "magnetic_order": "none"}, "notes_on_the_results": {"notes": ["The plasma frequency is 5.73 eV at 19° from [10−1], 5.50 along b and 4.98 at 11° from [101], with a root mean square of 5.41. On their own k-mesh, these sums have 0.34 states per eV and atom at the Fermi level.", "The resistivity times λ is 13.1 × 10⁻¹⁶ Ω m² at 22° from [10−1], 13.7 along b and 16.7 at 14° from [101], with a harmonic mean of 14.4."]}, "run_times": {"this_property": ["r²SCAN single point with band energies, 8 runs (10 atoms, 224 k-points): from 13 s (bands at 111 k-points) to 40 s (bands at 1,050 k-points) on 16 vCPUs (AMD EPYC), summing to 3.6 min.", "BoltzTraP2, band interpolation and Boltzmann transport, 4 runs (10 atoms): from 6 s (4 bands, 111 irreducible k-points) to 25 s (5 bands, 2,100 irreducible k-points) on 4 vCPUs (AMD EPYC), summing to 50 s.", "Together these used 60 vCPU-minutes."]}}